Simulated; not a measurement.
{"formula": "HfTiBiAs", "space_group": "P-6m2", "property": "electric field gradients and quadrupole couplings", "method": {"name": "r²SCAN", "program": "dft", "known_error": "In our tests on 74 crystals, 83 quadrupole couplings of various elements lay typically 10% from the measured ones, and within 25% four times in five, though small ones can be far off."}, "notes": ["The gradients are for atoms at rest. Vzz is the tensor's principal value of largest size. A coupling is the size of eQVzz/h, for the isotope's tabulated quadrupole moment Q (Stone, IAEA, INDC(NDS)-0833, 2021, and for Bi arXiv:2503.19488). A site's number counts its element's sites in the structure's order. The gradients are calculated with harder PAW data than usual, which can change the gradients at elements other than Bi by about a tenth.", "Spin–orbit coupling is left out, which can move the gradients at and beside Hf and Bi. In our tests it moved some heavy elements' by next to nothing, and Bi's in Bi₂Se₃ by over half."], "caution": "Some of these results are doubtful; see the notes after them.", "values": {"sites": {"Hf": {"Vzz_1e21_V_per_m2": -3.23, "asymmetry": 0.0, "isotope": "177Hf", "quadrupole_coupling_size_MHz": 264, "highest_NQR_line_MHz": 56.5}, "Ti": {"Vzz_1e21_V_per_m2": -1.16, "asymmetry": 0.0, "isotope": "49Ti", "quadrupole_coupling_size_MHz": 6.93, "highest_NQR_line_MHz": 1.49}, "Bi1": {"Vzz_1e21_V_per_m2": -18.1, "asymmetry": 0.0, "Vzz_axis": "along c", "isotope": "209Bi", "quadrupole_coupling_size_MHz": 185, "highest_NQR_line_MHz": 30.8}, "Bi2": {"Vzz_1e21_V_per_m2": -7.75, "asymmetry": 0.0, "Vzz_axis": "along c", "isotope": "209Bi", "quadrupole_coupling_size_MHz": 79.1, "highest_NQR_line_MHz": 13.2}, "As": {"Vzz_1e21_V_per_m2": 1.45, "asymmetry": 0.0, "isotope": "75As", "quadrupole_coupling_size_MHz": 10.9, "highest_NQR_line_MHz": 5.45}}}, "structure": {"cell": {"a": 3.865, "c": 13.094}, "sites": [["Hf", "2g", 0, 0, 0.3481], ["Ti", "2h", "1/3", "2/3", 0.1435], ["Bi", "1a", 0, 0, 0], ["Bi", "1d", "1/3", "2/3", 0.5], ["As", "2i", "2/3", "1/3", 0.239]], "relaxed_in": "r²SCAN", "starting_structure": "a calculated one from the Open Quantum Materials Database"}, "ground_state": {"method": "r²SCAN", "program": "dft", "energy_above_hull_meV_per_atom": 42, "magnetic_order": "none"}, "notes_on_the_results": {"notes": ["By Löwdin's projections, Bi1's p orbital along the axis of Vzz holds 1.29 electrons, and the two across it 1.21 each on average; Bi2's p orbital along the axis of Vzz holds 1.27 electrons, and the two across it 1.20 each on average. These counts move charge from anions to cations, so they compare only between sites with like neighbours, and to about 0.03 electron. In our tests an imbalance of under 0.2 electron followed the gradient poorly.", "At Hf, Ti and As, a coarser mesh of k-points may change the gradient by up to a quarter, or by 0.04 × 10²¹ V/m² where it is small."]}, "run_times": {"this_property": ["r²SCAN single point with electric field gradients (8 atoms, 3,087 k-points, 800 eV cutoff): 66 s on 16 vCPUs (AMD EPYC).", "r²SCAN single point with electric field gradients (8 atoms, 1,445 k-points, 800 eV cutoff): 82 s on 4 vCPUs (AMD EPYC).", "r²SCAN single point (8 atoms, 676 k-points): 29 s on 4 vCPUs (AMD EPYC).", "Together these used 25 vCPU-minutes."]}}